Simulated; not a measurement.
{"property": "binding of a point defect to a dislocation", "host": "SiC", "host_structure": "4H", "dislocation": "threading edge (a-type) dislocation", "burgers_vector": "1/3⟨11-20⟩, 3.08 Å long", "line": "[0001]", "glide_plane": "{1-100}", "form": "a bonding from a further search", "defect": "Mo in place of Si", "series": ["Substitutes for Si, and its vacancy, at the threading edge (a-type) dislocation in 4H-SiC, by defect", "Mo in place of Si at the dislocations of 4H-SiC, by dislocation"], "definition": "The defect's energy in the perfect crystal less that at its best place found at the core, each over the same cell without it, so that a positive value means attraction. The defect is defined by the atoms added and removed, and may take any shape. The main value has the Fermi level at the middle of each method's own gap, and on each side the charge that HSE06 makes stable there, among those found. The cores' own bands keep their filling.", "cell": "A periodic cell of 480 atoms, 10.1 Å long along the line, has two straight dislocations of opposite sign. Each lies 14 Å from the nearest other, and the cell was strained to cancel its mean stress, except along the line. One dislocation takes the defect.", "method": "Plane-wave PAW DFT in our DFT code, at 0 K, with no vibrations or spin–orbit coupling. Every run has a cutoff of 330 eV (the middle of its fade, and below the program's default for many elements) and Gaussian smearing of 0.01 eV. r²SCAN relaxed the structures, at its own lattice. The values in HSE06 and a dielectric-dependent r²SCAN hybrid (15.1% exact exchange, which is 1/ε∞ in r²SCAN) are single points on those. Each supercell's energy follows our DFT code's search for lower electronic states, magnetic ones included. The reference is a perfect supercell of 480 atoms with the same length along the line. Forces are under 0.02 eV/Å, at the k-point (¼, ¼, ¼). Charged cells have Kumagai and Oba's correction, with r²SCAN's static permittivity (a mean of 10.0), and the two cells are aligned by the potential at the atoms farthest from the cores. A charge counts only where our own test finds its carriers bound to the defect, and not spread through the cell or along a core. A carrier that only a hybrid's own relaxation would trap is missed.", "search": "At the core the learned potential PET-MAD made 74 relaxations, from unlike sites and from random leaps. At each charge of the main search another learned potential relaxed 54 starts. DFT relaxed 12 structures: the lowest of those and some sites picked for their strain or bonding, and at other charges its own lowest. The perfect crystal was searched likewise, with 12 in DFT.", "known_errors": "This kind of calculation missed its small check against measurements. In Si, r²SCAN binds neutral O 44% and neutral B 90% more strongly than measured, and neutral Au 53% more weakly, though measurements average over sites. A weaker check of sites, mostly against images of nitride alloys, passed with 9 of 10: in eight cases in GaN, AlN and diamond (four from one experiment) r²SCAN puts the solute on the observed side of the core, as its size alone would, and in GaN it picks the dislocation that gathers more Al, but not the one that gathers more Mg. Binding energies in other hosts, and the charge levels, are unchecked. In 15 repeats, a cell with 1.8 times the atoms changed r²SCAN's binding by 0.025 eV (3%) on average, and by up to 0.08 eV (20%) for a charged dopant in GaAs. In 5, a longer line changed it by 0.016 eV (1%) on average. In 29 random cases, two searches from different seeds, one twice as wide and neither with exchanges of atoms, gave main values within 0.05 eV in 25. For a vacancy and an interstitial in SiC they differed by 0.6 and 0.7 eV (19 and 66%). In 6 cases the energy at some charge differed by over 0.1 eV, so the other charges and the levels are less sure. On 67 bindings in 14 semiconductors, r²SCAN in VASP differed by 0.024 eV (2%) on average, and at most by 0.18 eV (43%), for Cu in InP. That leaves out five in which VASP ended in another spin state, and those in which it gave no value. In 58 tests of r²SCAN, PBEsol and RPBE on small cells, these settings gave forces within 0.5% of those at 600 eV with the default cores.", "doubts": ["Some of these results are doubtful; see the notes after them."], "charge": {"at_the_core": 0, "in_the_perfect_crystal": 0}, "binding_energy_eV": {"r²SCAN": 3.73, "HSE06": 3.71, "dielectric-dependent r²SCAN hybrid": 3.7}, "by_charge": {"+2": {"r²SCAN at the core": "3 C at 1.83–2.12 Å, 0.0 μB, but not stable while the clean core is neutral, so the core itself may hold these carriers", "r²SCAN in the perfect crystal": "4 C at 1.96–1.97 Å, 0.0 μB"}, "+1": {"r²SCAN at the core": "3 C at 1.85–2.15 Å, 1.0 μB, but not stable while the clean core is neutral, so the core itself may hold these carriers", "r²SCAN in the perfect crystal": "4 C at 1.98–2.02 Å, 1.0 μB"}, "0": {"r²SCAN at the core": "3 C at 1.87–2.29 Å, 2.0 μB", "r²SCAN in the perfect crystal": "4 C at 2.03–2.07 Å, 2.0 μB", "binding_eV": {"r²SCAN": 3.73, "HSE06": 3.71}}, "−1": {"r²SCAN at the core": "2 C at 1.87–2.31 Å, 1.0 μB", "r²SCAN in the perfect crystal": "4 C at 2.06–2.09 Å, 3.0 μB, and metastable, as freeing carriers to a band gains 0.09 eV"}, "−2": {"r²SCAN at the core": "1 C + 1 Si at 1.92–2.43 Å, 0.0 μB, but not stable while the clean core is neutral, so the core itself may hold these carriers", "r²SCAN in the perfect crystal": "4 C at 2.02–2.08 Å, 0.0 μB, and metastable, as freeing carriers to a band gains 0.69 eV"}}, "charge_levels": {"about": "Transitions between the charges that count, in eV above the perfect crystal's valence edge, so with no shallow, hydrogen-like ones. HSE06 has only the charges that r²SCAN makes stable in or near its gap, at the core or in the crystal. The core's are given only within the window in which the clean core stays neutral, as judged by the clean array's bands and by opening or forming a bond to trap two carriers, with like trials of one. Here it's narrowed by a deeper trap, which separate runs found by relaxing a guest's charged form without the guest.", "r²SCAN": {"crystal's_gap": 2.61, "in_the_perfect_crystal": {"+2/+1": 0.33, "+1/0": 0.87}, "window": [0.69, 1.22], "at_the_core": "none found", "binding_eV_with_the_Fermi_level_at_the_window's_ends": [3.55, 3.74]}, "HSE06": {"crystal's_gap": 3.14, "in_the_perfect_crystal": {"+2/+1": 0.53, "+1/0": 1.18, "0/−1": 3.06}, "window": [0.97, 1.71], "at_the_core": {"0/−1": 1.59}, "binding_eV_with_the_Fermi_level_at_the_window's_ends": [3.5, 3.83]}}, "structures_in_r²SCAN": {"about": "Of the main states. Atoms are given in Å from the guest, with z along the line, and at the core y normal to {1-100}. The crystal's nearest neighbours are 1.89 Å apart. A Löwdin charge depends on its basis, and suits only a comparison of the two places.", "clean_core": {"period_ang": 10.08, "in_10.08_ang_of_line": {"rings_of_3_4_5_or_7_atoms": {"4": 1, "5": 2, "7": 2}, "atoms_without_their_four_usual_neighbours": {"C bonded to 1 C and 3 Si": 2, "C bonded to 3 Si": 3, "Si bonded to 3 C": 3, "Si bonded to 3 C and 1 Si": 2}}, "shortest_and_longest_bonds_ang": {"Si–C": [1.74, 2.07], "Si–Si": [2.21, 2.21], "C–C": [1.63, 1.63]}, "least_and_greatest_bond_angle_deg": [81, 135]}, "at_the_core": {"ang_from_the_core's_middle": 0.8, "side": "away from the extra half-plane (stretched)", "clean_site's_Voronoi_volume_percent_over_the_crystal's": 36.3, "clean_site's_neighbours": {"C": 3}, "electron's_potential_energy_at_the_clean_site_over_the_far_atoms'_eV": -0.25, "nearest_atoms": "3 C at 1.87–2.29 Å", "ang_off_its_site": 0.69, "host_atoms_that_moved_over_0.3_bonds": 0, "Lowdin_charge_e": 0.93, "moment_added_to_the_cell_muB": 2.0, "guest's_Hirshfeld_moment_muB": 1.08, "atoms": ["Mo 0.00 0.00 0.00", "C 0.51 -0.38 1.76", "C -0.05 -2.12 -0.82", "C 2.07 0.58 -0.78", "C -2.31 0.61 -0.76", "Si -0.17 2.54 -0.20", "C -0.19 2.53 1.60", "Si 0.03 -2.15 2.35", "Si 2.17 0.52 2.31", "Si 1.97 0.54 -2.66"]}, "in_the_perfect_crystal": {"nearest_atoms": "4 C at 2.03–2.07 Å", "ang_off_its_site": 0.09, "host_atoms_that_moved_over_0.3_bonds": 0, "Lowdin_charge_e": 0.96, "moment_added_to_the_cell_muB": 2.0, "guest's_Hirshfeld_moment_muB": 1.46, "relaxation_volume_from_the_cell's_pressure_ang3": 7.6, "atoms": ["Mo 0.00 0.00 0.00", "C 1.69 0.97 -0.58", "C -1.69 0.97 -0.58", "C 0.00 -1.95 -0.58", "C 0.00 0.00 2.07", "C 0.00 0.00 -3.01", "Si 1.58 0.91 -2.44", "Si 0.00 -1.82 -2.44", "Si -1.58 0.91 -2.44", "Si 3.12 0.00 0.10", "Si 1.56 2.70 0.10", "Si 1.56 -2.71 0.10", "Si -3.12 0.00 0.10", "Si -1.56 -2.71 0.10", "Si -1.56 2.70 0.10", "Si -1.55 -0.89 2.63", "Si 1.55 -0.89 2.63", "Si 0.00 1.79 2.63"]}}, "notes_on_the_results": {"doubts": ["In r²SCAN the clean cell would itself take up charge at that Fermi level, so the neutral line isn't the true reference there.", "The cell's two cores are bonded differently, and the defect's has more dangling bonds than the other, so a better rebuilt core would probably bind less."]}, "run_times": ["r²SCAN relaxation of the host alone in the dipole's cell, with a search for lower electronic states, in our DFT code (480 atoms): 604 s on 16 vCPUs (AMD EPYC).", "a search of a defect's sites and shapes, with the learned potential PET-MAD, 2 runs (480 atoms): 278 to 483 s each on 16 vCPUs (AMD EPYC).", "r²SCAN relaxation of the defect in the dipole's cell, with a search for lower electronic states, in our DFT code, 12 runs (480 atoms): 25 to 88 s each on one H100.", "relaxations with a learned potential, and not DFT, 10 runs (480 atoms): 3 to 10 s each on one shared H100.", "HSE06 single point of the defect in the dipole's cell, with a search for lower electronic states, in our DFT code, 5 runs (480 atoms): 31 to 55 s each on one H100.", "HSE06 single point of the host alone in the dipole's cell, with a search for lower electronic states, in our DFT code (480 atoms): 24 s on one H200.", "r²SCAN relaxation of carriers that the clean core traps, in the dipole's cell, with a search for lower electronic states, in our DFT code, 13 runs (480 atoms): 650 to 3,974 s each on 16 vCPUs (AMD EPYC, Intel Xeon).", "HSE06 single point of carriers that the clean core traps, in the dipole's cell, with a search for lower electronic states, in our DFT code, 2 runs (480 atoms): 26 to 27 s each on one H200.", "HSE06 single point of carriers that the clean core traps, in the dipole's cell, with a search for lower electronic states, in our DFT code, 4 runs (480 atoms): 965 to 1,802 s each on 16 vCPUs (AMD EPYC, AMD EPYC 9755, Intel Xeon).", "r²SCAN relaxation of the host after the guest has left, in the dipole's cell, with a search for lower electronic states, in our DFT code (480 atoms): 831 s on 16 vCPUs (Intel Xeon).", "dielectric-dependent r²SCAN hybrid single point of the defect in the dipole's cell, with a search for lower electronic states, in our DFT code (480 atoms): 55 s on one H100.", "dielectric-dependent r²SCAN hybrid single point of the host alone in the dipole's cell, with a search for lower electronic states, in our DFT code (480 atoms): 31 s on one H200.", "r²SCAN relaxation of the host alone in the perfect supercell, with a search for lower electronic states, in our DFT code (480 atoms): 204 s on 16 vCPUs (AMD EPYC).", "r²SCAN relaxation of the defect in the perfect supercell, with a search for lower electronic states, in our DFT code, 12 runs (480 atoms): 19 to 56 s each on one H100.", "HSE06 single point of the defect in the perfect supercell, with a search for lower electronic states, in our DFT code, 4 runs (480 atoms): 26 to 49 s each on one H100.", "HSE06 single point of the host alone in the perfect supercell, with a search for lower electronic states, in our DFT code (480 atoms): 27 s on one H100.", "dielectric-dependent r²SCAN hybrid single point of the defect in the perfect supercell, with a search for lower electronic states, in our DFT code (480 atoms): 33 s on one H100.", "dielectric-dependent r²SCAN hybrid single point of the host alone in the perfect supercell, with a search for lower electronic states, in our DFT code (480 atoms): 33 s on one H100."]}